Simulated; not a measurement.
{"material": "Ti₂Cu₃ on c-BN(110)", "family": "contacts to nitride semiconductors", "design": {"semiconductor": "c-BN", "face": "(110)", "contact": "Ti2Cu3"}, "name": "Ti₂Cu₃ on c-BN(110)", "semiconductor": "c-BN", "semiconductor_face": "(110)", "contact": "Ti2Cu3", "contact_structure": "relaxed from COD 1525232", "contact_space_group": "P4/nmm", "spin": "none, so any magnetic order is left out", "terminating_element": null, "segregated_element": null, "method": "Periodic cells of alternating semiconductor and contact, each with two interfaces and its own orientation of the contact, which takes the strain. The learned potential PET-MAD chose each cell's endings and arrangement. Our DFT code then relaxed all but the semiconductor's middle in r²SCAN (PAW, 480 eV). A barrier joins r²SCAN's Fermi level to the bulk's HSE06 band edges through the electrostatic potential in that middle, with spin–orbit coupling in the valence edge. It and the interface energy are means of the cell's two interfaces. The interface energy is against the bulk semiconductor and the strained contact, whose strain energy is the learned potential's, at the chemical potentials given, which are in the middle of any range that is left free, and against the pure element for any added atoms. That with no reservoir has each cell at the potentials that favour it least, of those that the two crystals allow. A relaxation has settled once its forces are under 0.12 eV/Å and the next step promises under 0.03 eV, or once they are under 0.35 eV/Å and two steps have gained under 0.03 eV.", "check_against_measurements": {"summary": "This method failed its comparison with measurements on such contacts. Against published electron barriers of 13 contacts on GaN and AlN, it was 1.16 eV off (root mean square), though studies of n-type and p-type layers differ by more than that among themselves. Within one study, the difference between two contacts was 1.00 eV off, which is worse than the 0.42 eV of predicting none. AlGaN₂, BN, most compounds and interface energies are unchecked. That comparison came before the search was made to favour stoichiometric faces, and a rerun of most of its cases was still worse than predicting none. The calculated gaps of GaN and AlN are 3.15 and 5.61 eV, against a measured 3.43 (Liu et al., MRS Proceedings) and 6.02 (Physical Review B 82, 075208, 2010). So these values are this method's, and aren't known to be a real contact's.", "properties": {}}, "notes": ["every interface is clean and at 0 K; the search lets the outer 3 to 4 Å of each crystal mix, which for a reactive metal can take up most or all of the contact, as that may be only 11 Å thick", "the search is short and can miss the lowest arrangement, and the barriers have no image lowering or band bending", "the k-mesh is shifted to leave out the zone's centre, so states at a band's very edge aren't sampled; a negative barrier means that the Fermi level lies in the band, and its size is rough", "VASP supplied the band edges' small steps from the k-mesh to the true extrema, and the spin–orbit shift", "in choosing the cells, any more or less N than a stoichiometric face has was priced at whichever end of the semiconductor's range of chemical potentials favours it least"], "caution": "Some of these results are doubtful; see the notes after them.", "electron_barrier_eV": 3.25, "hole_barrier_eV": 2.53, "hse06_band_gap_eV": 5.78, "interface_energy_J_per_m2": 2.35, "interface_energy_with_no_reservoir_J_per_m2": 2.82, "values_are": "means over the cells", "cells_without_a_result": 0, "barrier_standard_error_eV": 0.19, "barrier_standard_error_is": "from the 0.27 eV by which such a contact's cells usually scatter", "chemical_potentials_against_the_elements_eV": {"B": -1.32, "N": -1.32, "Ti": -0.16, "Cu": -0.11}, "cells": [{"contact_face": "(001)", "contact_strains_percent": [0.2, -5.5], "area_angstrom2": 55.4, "formula": "B90Cu60N90Ti48", "electron_barrier_eV": 3.12, "hole_barrier_eV": 2.66, "interface_energy_J_per_m2": 2.47, "k_mesh": [6, 2, 1], "largest_force_eV_per_angstrom": 0.175, "relaxation_settled": false, "thickest_mixed_layer_angstrom": 0.0, "contact_atoms": 108, "contact_atoms_over_3.6_angstrom_from_the_semiconductors": 88, "structure_from_the_learned_potential": {"lattice_angstrom": [[2.555, 3.613, 0.0], [-10.22, 7.227, 0.0], [-4.279, 1.202, 46.078]], "species": ["Cu", "Cu", "Cu", "Cu", "Cu", "Cu", "Cu", "Cu", "Cu", "Cu", "Cu", "Cu", "Ti", "Ti", "Ti", "Ti", "Ti", "Ti", "N", "N", "N", "N", "B", "B", "B", "N", "N", "B", "B", "B", "B", "B", "N", "B", "N", "N", "N", "B", "B", "N", "B", "N", "N", "B", "N", "B", "N", "B", "B", "N", "B", "N", "N", "B", "N", "B", "N", "B", "N", "B", "N", "B", "B", "N", "B", "N", "N", "N", "N", "N", "N", "N", "B", "B", "B", "B", "B", "B", "N", "N", "N", "N", "N", "N", "B", "B", "B", "B", "B", "B", "N", "N", "N", "N", "N", "N", "B", "B", "B", "B", "B", "B", "N", "N", "N", "N", "N", "N", "B", "B", "B", "B", "B", "B", "N", "N", "N", "N", "N", "N", "B", "B", "B", "B", "B", "B", "N", "N", "N", "N", "N", "N", "B", "B", "B", "B", "B", "B", "B", "N", "B", "B", "N", "B", "N", "N", "N", "N", "B", "B", "N", "N", "N", "N", "B", "B", "N", "B", "B", "N", "B", "B", "B", "B", "B", "N", "N", "N", "B", "B", "B", "N", "N", "N", "N", "B", "N", "B", "B", "N", "N", "N", "B", "N", "B", "B", "B", "B", "B", "N", "N", "B", "B", "B", "N", "N", "N", "N", "Ti", "Ti", "Ti", "Ti", "Ti", "Ti", "Cu", "Cu", "Cu", "Cu", "Cu", "Cu", "Cu", "Cu", "Cu", "Cu", "Cu", "Cu", "Ti", "Ti", "Ti", "Ti", "Ti", "Ti", "Ti", "Ti", "Ti", "Ti", "Ti", "Ti", "Cu", "Cu", "Cu", "Cu", "Cu", "Cu", "Cu", "Cu", "Cu", "Cu", "Cu", "Cu", "Ti", "Ti", "Ti", "Ti", "Ti", "Ti", "Cu", "Cu", "Cu", "Cu", "Cu", "Cu", "Cu", "Cu", "Cu", "Cu", "Cu", "Cu", "Ti", "Ti", "Ti", "Ti", "Ti", "Ti", "Cu", "Cu", "Cu", "Cu", "Cu", "Cu", "Cu", "Cu", "Cu", "Cu", "Cu", "Cu", "Ti", "Ti", "Ti", "Ti", "Ti", "Ti", "Ti", "Ti", "Ti", "Ti", "Ti", "Ti"], "cartesian_positions_angstrom": [[-3.429, 7.357, -12.916], [-6.198, 6.998, -12.925], [-9.177, 6.576, -12.875], [0.828, 2.548, -12.796], [-2.715, 4.674, -12.774], [0.146, 5.199, -12.728], [-5.006, 8.833, -11.71], [-7.817, 8.334, -11.63], [-4.75, 5.481, -11.621], [-4.095, 2.929, -11.5], [-0.4, 0.789, -11.478], [-1.048, 3.349, -11.436], [-3.646, 7.47, -10.21], [-6.315, 6.997, -10.154], [-2.836, 4.674, -10.03], [-8.96, 6.474, -10.02], [1.079, 2.413, -9.965], [0.149, 5.258, -9.959], [-8.985, 8.091, -8.361], [-6.361, 8.153, -8.347], [-1.303, 4.519, -8.276], [-6.316, 4.509, -8.289], [-7.653, 7.3, -8.264], [-0.058, 0.014, -8.262], [-5.055, 7.318, -8.253], [1.214, 4.454, -8.287], [-3.799, 4.454, -8.221], [-0.053, 3.678, -8.171], [-2.544, 3.607, -8.167], [-5.066, 3.676, -8.151], [-6.384, 9.041, -7.052], [-6.362, 5.446, -7.04], [-5.088, 6.325, -7.035], [1.268, 1.769, -7.037], [-7.655, 6.321, -7.04], [-7.683, 9.901, -7.028], [-0.025, 2.652, -7.034], [-3.825, 5.414, -7.007], [-1.293, 5.41, -6.991], [-2.555, 6.3, -6.988], [-1.295, 1.764, -6.993], [-2.552, 2.655, -6.987], [-6.384, 8.134, -5.77], [-5.102, 7.237, -5.743], [-8.956, 8.113, -5.765], [-7.663, 7.226, -5.748], [-6.384, 4.532, -5.755], [2.552, 3.583, -5.737], [0.001, 3.59, -5.719], [-1.273, 4.491, -5.733], [-5.11, 3.63, -5.71], [1.276, 4.486, -5.738], [-3.829, 4.511, -5.723], [-2.554, 3.606, -5.712], [-7.658, 6.323, -4.476], [-6.381, 5.422, -4.465], [-5.101, 6.323, -4.472], [-6.38, 9.03, -4.469], [-7.661, 9.927, -4.467], [1.282, 1.798, -4.47], [-0.001, 2.697, -4.464], [-3.826, 5.419, -4.455], [-1.269, 5.413, -4.459], [-2.547, 6.317, -4.466], [-1.273, 1.794, -4.457], [-2.55, 2.7, -4.458], [-6.387, 8.13, -3.194], [-3.832, 4.517, -3.194], [-6.387, 4.517, -3.194], [-1.278, 4.517, -3.194], [-8.942, 8.13, -3.194], [-1.278, 0.903, -3.194], [-7.665, 7.227, -3.194], [-5.11, 3.613, -3.194], [-5.11, 7.227, -3.194], [-2.555, 3.613, -3.194], [-10.22, 7.227, -3.194], [0.0, 3.613, -3.194], [-7.665, 6.323, -1.916], [-2.555, 6.323, -1.916], [-5.11, 6.323, -1.916], [-2.555, 2.71, -1.916], [-7.665, 9.936, -1.916], [0.0, 2.71, -1.916], [-6.387, 9.033, -1.916], [-3.832, 5.42, -1.916], [-6.387, 5.42, -1.916], [-1.278, 5.42, -1.916], [1.278, 1.807, -1.916], [-1.278, 1.807, -1.916], [-6.387, 8.13, -0.639], [-3.832, 4.517, -0.639], [-6.387, 4.517, -0.639], [-1.278, 4.517, -0.639], [-8.942, 8.13, -0.639], [-1.278, 0.903, -0.639], [-7.665, 7.227, -0.639], [-5.11, 3.613, -0.639], [-5.11, 7.227, -0.639], [-2.555, 3.613, -0.639], [0.0, 0.0, -0.639], [0.0, 3.613, -0.639], [-7.665, 6.323, 0.639], [-2.555, 6.323, 0.639], [-5.11, 6.323, 0.639], [-2.555, 2.71, 0.639], [-7.665, 9.936, 0.639], [0.0, 2.71, 0.639], [-6.387, 9.033, 0.639], [-3.832, 5.42, 0.639], [-6.387, 5.42, 0.639], [-1.278, 5.42, 0.639], [-8.942, 9.033, 0.639], [-1.278, 1.807, 0.639], [-6.387, 8.13, 1.916], [-3.832, 4.517, 1.916], [-6.387, 4.517, 1.916], [-1.278, 4.517, 1.916], [-8.942, 8.13, 1.916], [-1.278, 0.903, 1.916], [-7.665, 7.227, 1.916], [-5.11, 3.613, 1.916], [-5.11, 7.227, 1.916], [-2.555, 3.613, 1.916], [-10.22, 7.227, 1.916], [0.0, 3.613, 1.916], [-7.665, 6.323, 3.194], [-2.555, 6.323, 3.194], [-5.11, 6.323, 3.194], [-2.555, 2.71, 3.194], [-7.665, 9.936, 3.194], [0.0, 2.71, 3.194], [-6.387, 9.033, 3.194], [-3.832, 5.42, 3.194], [-6.387, 5.42, 3.194], [-1.278, 5.42, 3.194], [1.278, 1.807, 3.194], [-1.278, 1.807, 3.194], [-5.119, 7.239, 4.457], [-3.841, 4.518, 4.462], [-7.671, 7.235, 4.466], [-5.118, 3.616, 4.46], [-6.396, 8.141, 4.476], [-2.565, 3.61, 4.462], [-6.394, 4.524, 4.465], [-1.289, 0.898, 4.467], [-1.293, 4.518, 4.466], [-8.952, 8.132, 4.473], [-0.014, 3.614, 4.463], [-0.006, 0.001, 4.468], [-2.567, 6.314, 5.733], [-5.115, 6.332, 5.733], [-2.563, 2.689, 5.742], [-7.666, 6.335, 5.75], [-3.845, 5.421, 5.725], [-6.389, 5.434, 5.728], [-0.004, 2.702, 5.744], [-6.387, 9.048, 5.747], [-1.292, 5.409, 5.731], [-7.671, 9.941, 5.754], [-1.278, 1.794, 5.736], [1.276, 1.806, 5.746], [-5.107, 3.609, 6.983], [-5.098, 7.241, 6.986], [-2.57, 3.594, 6.994], [-3.835, 4.508, 7.006], [-6.378, 4.526, 7.003], [-1.291, 4.489, 7.012], [-0.007, 3.594, 7.01], [-7.644, 7.242, 7.016], [0.004, 0.003, 7.019], [-6.372, 8.15, 7.037], [1.27, 4.502, 7.033], [-8.932, 8.127, 7.04], [-2.55, 6.283, 8.26], [-1.303, 5.381, 8.27], [-5.094, 6.314, 8.275], [-3.839, 5.418, 8.272], [-6.368, 5.438, 8.284], [-0.022, 2.682, 8.297], [-2.59, 2.657, 8.305], [-7.656, 9.952, 8.311], [-1.295, 1.773, 8.313], [-7.636, 6.349, 8.318], [-6.359, 9.079, 8.322], [1.282, 1.819, 8.325], [-5.063, 7.321, 9.429], [-5.092, 3.622, 9.44], [-2.606, 3.68, 9.451], [-6.342, 4.474, 9.49], [-1.341, 4.461, 9.56], [-0.066, 3.631, 9.538], [-7.618, 7.352, 9.532], [-0.003, 0.083, 9.545], [-3.85, 4.526, 9.553], [-6.321, 8.143, 9.569], [-8.937, 8.164, 9.628], [1.219, 4.483, 9.642], [-2.407, 5.271, 11.225], [1.249, 2.83, 11.282], [-1.481, 2.406, 11.238], [-5.397, 4.686, 11.304], [-8.869, 6.99, 11.428], [-6.208, 7.475, 11.482], [-3.597, 3.359, 12.699], [-0.4, 4.395, 12.743], [-4.093, 6.55, 12.772], [-7.302, 5.479, 12.899], [-0.209, 1.034, 12.901], [-7.547, 8.854, 12.988], [-2.401, 5.212, 13.995], [-5.26, 4.686, 14.049], [-1.732, 2.547, 14.063], [0.972, 2.88, 14.141], [-8.744, 7.012, 14.194], [-5.989, 7.356, 14.188], [-7.522, 8.814, 15.656], [-7.136, 5.666, 15.641], [-0.6, 4.212, 15.612], [-0.253, 1.062, 15.622], [-4.048, 6.438, 15.585], [-3.618, 3.462, 15.578], [-5.857, 7.5, 17.373], [-5.327, 4.63, 17.37], [1.015, 2.859, 17.376], [-8.797, 6.994, 17.379], [-2.346, 5.285, 17.378], [-1.866, 2.384, 17.371], [-7.52, 8.81, 18.846], [-7.2, 5.612, 18.858], [-0.5, 4.291, 18.877], [-0.285, 0.993, 18.862], [-4.031, 6.514, 18.878], [-3.633, 3.451, 18.884], [-5.946, 7.427, 20.136], [-5.309, 4.711, 20.149], [0.988, 2.786, 20.139], [-8.812, 6.971, 20.136], [-2.344, 5.284, 20.156], [-1.759, 2.495, 20.146], [-7.576, 8.739, 21.577], [-7.169, 5.696, 21.584], [-0.532, 4.23, 21.591], [-0.263, 1.008, 21.583], [-4.074, 6.472, 21.587], [-3.578, 3.537, 21.593], [-5.904, 7.494, 23.036], [-5.345, 4.658, 23.039], [0.992, 2.788, 23.043], [-8.893, 6.874, 23.036], [-2.285, 5.382, 23.039], [-1.765, 2.481, 23.044], [-7.637, 8.66, 24.313], [-7.161, 5.709, 24.312], [-0.499, 4.281, 24.309], [-0.294, 0.977, 24.308], [-4.082, 6.461, 24.312], [-3.541, 3.593, 24.314], [-5.859, 7.569, 25.766], [-5.363, 4.643, 25.761], [0.996, 2.802, 25.772], [-8.902, 6.879, 25.768], [-2.268, 5.401, 25.763], [-1.832, 2.396, 25.776], [-7.671, 8.616, 27.212], [-7.09, 5.823, 27.199], [-0.559, 4.213, 27.211], [-0.279, 0.987, 27.216], [-4.118, 6.4, 27.194], [-3.51, 3.651, 27.201], [-5.792, 7.651, 28.474], [-5.395, 4.591, 28.466], [0.988, 2.8, 28.5], [-8.931, 6.809, 28.491], [-2.252, 5.464, 28.479], [-1.858, 2.379, 28.496], [-7.581, 8.695, 29.975], [-7.07, 5.8, 29.977], [-0.642, 4.149, 29.976], [-0.28, 0.987, 29.97], [-4.091, 6.458, 29.976], [-3.585, 3.588, 29.977], [-5.785, 7.621, 31.763], [-5.355, 4.648, 31.773], [0.99, 2.802, 31.694], [-8.855, 6.865, 31.707], [-2.314, 5.421, 31.736], [-1.926, 2.328, 31.722]]}, "structure_relaxed_in_r2scan": {"lattice_angstrom": [[2.555, 3.613, 0.0], [-10.22, 7.227, 0.0], [-4.279, 1.208, 46.013]], "species": ["Cu", "Cu", "Cu", "Cu", "Cu", "Cu", "Cu", "Cu", "Cu", "Cu", "Cu", "Cu", "Ti", "Ti", "Ti", "Ti", "Ti", "Ti", "N", "N", "N", "N", "B", "B", "B", "N", "N", "B", "B", "B", "B", "B", "N", "B", "N", "N", "N", "B", "B", "N", "B", "N", "N", "B", "N", "B", "N", "B", "B", "N", "B", "N", "N", "B", "N", "B", "N", "B", "N", "B", "N", "B", "B", "N", "B", "N", "N", "N", "N", "N", "N", "N", "B", "B", "B", "B", "B", "B", "N", "N", "N", "N", "N", "N", "B", "B", "B", "B", "B", "B", "N", "N", "N", "N", "N", "N", "B", "B", "B", "B", "B", "B", "N", "N", "N", "N", "N", "N", "B", "B", "B", "B", "B", "B", "N", "N", "N", "N", "N", "N", "B", "B", "B", "B", "B", "B", "N", "N", "N", "N", "N", "N", "B", "B", "B", "B", "B", "B", "B", "N", "B", "B", "N", "B", "N", "N", "N", "N", "B", "B", "N", "N", "N", "N", "B", "B", "N", "B", "B", "N", "B", "B", "B", "B", "B", "N", "N", "N", "B", "B", "B", "N", "N", "N", "N", "B", "N", "B", "B", "N", "N", "N", "B", "N", "B", "B", "B", "B", "B", "N", "N", "B", "B", "B", "N", "N", "N", "N", "Ti", "Ti", "Ti", "Ti", "Ti", "Ti", "Cu", "Cu", "Cu", "Cu", "Cu", "Cu", "Cu", "Cu", "Cu", "Cu", "Cu", "Cu", "Ti", "Ti", "Ti", "Ti", "Ti", "Ti", "Ti", "Ti", "Ti", "Ti", "Ti", "Ti", "Cu", "Cu", "Cu", "Cu", "Cu", "Cu", "Cu", "Cu", "Cu", "Cu", "Cu", "Cu", "Ti", "Ti", "Ti", "Ti", "Ti", "Ti", "Cu", "Cu", "Cu", "Cu", "Cu", "Cu", "Cu", "Cu", "Cu", "Cu", "Cu", "Cu", "Ti", "Ti", "Ti", "Ti", "Ti", "Ti", "Cu", "Cu", "Cu", "Cu", "Cu", "Cu", "Cu", "Cu", "Cu", "Cu", "Cu", "Cu", "Ti", "Ti", "Ti", "Ti", "Ti", "Ti", "Ti", "Ti", "Ti", "Ti", "Ti", "Ti"], "cartesian_positions_angstrom": [[-3.336, 7.436, -12.921], [-6.21, 6.949, -12.922], [-9.126, 6.555, -12.856], [0.788, 2.404, -12.779], [-2.623, 4.756, -12.753], [0.209, 5.223, -12.714], [-5.016, 8.76, -11.7], [-7.774, 8.305, -11.604], [-4.651, 5.568, -11.641], [-3.972, 3.022, -11.522], [-0.447, 0.658, -11.467], [-0.995, 3.388, -11.416], [-3.549, 7.513, -10.222], [-6.271, 6.915, -10.098], [-2.785, 4.816, -9.988], [-8.961, 6.42, -9.984], [1.06, 2.34, -9.975], [0.214, 5.352, -9.948], [-9.001, 8.08, -8.374], [-6.371, 8.171, -8.363], [-1.295, 4.538, -8.262], [-6.31, 4.565, -8.299], [-7.658, 7.326, -8.278], [-0.076, 0.007, -8.279], [-5.032, 7.372, -8.28], [1.199, 4.447, -8.299], [-3.783, 4.479, -8.223], [-0.08, 3.684, -8.184], [-2.546, 3.62, -8.192], [-5.052, 3.69, -8.193], [-6.375, 9.05, -7.058], [-6.347, 5.475, -7.059], [-5.078, 6.366, -7.055], [1.257, 1.777, -7.043], [-7.651, 6.347, -7.05], [-7.689, 9.91, -7.03], [-0.036, 2.661, -7.046], [-3.816, 5.449, -7.035], [-1.29, 5.437, -7.013], [-2.544, 6.332, -7.01], [-1.309, 1.779, -7.014], [-2.551, 2.68, -6.992], [-6.379, 8.135, -5.762], [-5.088, 7.247, -5.761], [-8.954, 8.111, -5.76], [-7.658, 7.226, -5.757], [-6.37, 4.543, -5.754], [2.541, 3.591, -5.746], [-0.018, 3.607, -5.731], [-1.285, 4.511, -5.735], [-5.099, 3.632, -5.733], [1.265, 4.494, -5.746], [-3.824, 4.531, -5.735], [-2.559, 3.616, -5.722], [-7.66, 6.326, -4.473], [-6.378, 5.428, -4.476], [-5.104, 6.334, -4.472], [-6.383, 9.033, -4.478], [-7.67, 9.927, -4.47], [1.271, 1.798, -4.476], [-0.01, 2.7, -4.474], [-3.833, 5.426, -4.467], [-1.282, 5.42, -4.463], [-2.555, 6.326, -4.464], [-1.287, 1.797, -4.466], [-2.558, 2.704, -4.46], [-6.387, 8.13, -3.194], [-3.832, 4.517, -3.194], [-6.387, 4.517, -3.194], [-1.278, 4.517, -3.194], [-8.942, 8.13, -3.194], [-1.278, 0.903, -3.194], [-7.665, 7.227, -3.194], [-5.11, 3.613, -3.194], [-5.11, 7.227, -3.194], [-2.555, 3.613, -3.194], [-10.22, 7.227, -3.194], [0.0, 3.613, -3.194], [-7.665, 6.323, -1.916], [-2.555, 6.323, -1.916], [-5.11, 6.323, -1.916], [-2.555, 2.71, -1.916], [-7.665, 9.936, -1.916], [0.0, 2.71, -1.916], [-6.387, 9.033, -1.916], [-3.832, 5.42, -1.916], [-6.387, 5.42, -1.916], [-1.278, 5.42, -1.916], [1.278, 1.807, -1.916], [-1.278, 1.807, -1.916], [-6.387, 8.13, -0.639], [-3.832, 4.517, -0.639], [-6.387, 4.517, -0.639], [-1.278, 4.517, -0.639], [-8.942, 8.13, -0.639], [-1.278, 0.903, -0.639], [-7.665, 7.227, -0.639], [-5.11, 3.613, -0.639], [-5.11, 7.227, -0.639], [-2.555, 3.613, -0.639], [0.0, 0.0, -0.639], [0.0, 3.613, -0.639], [-7.665, 6.323, 0.639], [-2.555, 6.323, 0.639], [-5.11, 6.323, 0.639], [-2.555, 2.71, 0.639], [-7.665, 9.936, 0.639], [0.0, 2.71, 0.639], [-6.387, 9.033, 0.639], [-3.832, 5.42, 0.639], [-6.387, 5.42, 0.639], [-1.278, 5.42, 0.639], [-8.942, 9.033, 0.639], [-1.278, 1.807, 0.639], [-6.387, 8.13, 1.916], [-3.832, 4.517, 1.916], [-6.387, 4.517, 1.916], [-1.278, 4.517, 1.916], [-8.942, 8.13, 1.916], [-1.278, 0.903, 1.916], [-7.665, 7.227, 1.916], [-5.11, 3.613, 1.916], [-5.11, 7.227, 1.916], [-2.555, 3.613, 1.916], [-10.22, 7.227, 1.916], [0.0, 3.613, 1.916], [-7.665, 6.323, 3.194], [-2.555, 6.323, 3.194], [-5.11, 6.323, 3.194], [-2.555, 2.71, 3.194], [-7.665, 9.936, 3.194], [0.0, 2.71, 3.194], [-6.387, 9.033, 3.194], [-3.832, 5.42, 3.194], [-6.387, 5.42, 3.194], [-1.278, 5.42, 3.194], [1.278, 1.807, 3.194], [-1.278, 1.807, 3.194], [-5.108, 7.23, 4.468], [-3.835, 4.513, 4.463], [-7.656, 7.232, 4.474], [-5.115, 3.615, 4.462], [-6.381, 8.139, 4.472], [-2.558, 3.61, 4.468], [-6.388, 4.523, 4.467], [-1.278, 0.898, 4.474], [-1.279, 4.51, 4.468], [-8.937, 8.131, 4.473], [0.0, 3.607, 4.471], [0.005, 0.0, 4.474], [-2.559, 6.316, 5.732], [-5.106, 6.328, 5.739], [-2.561, 2.694, 5.749], [-7.656, 6.342, 5.754], [-3.836, 5.417, 5.735], [-6.386, 5.43, 5.747], [-0.0, 2.697, 5.748], [-6.376, 9.049, 5.756], [-1.286, 5.409, 5.738], [-7.66, 9.944, 5.752], [-1.279, 1.794, 5.753], [1.286, 1.806, 5.757], [-5.116, 3.612, 6.998], [-5.106, 7.247, 7.008], [-2.572, 3.6, 7.006], [-3.839, 4.505, 7.005], [-6.384, 4.526, 7.011], [-1.29, 4.489, 7.015], [-0.01, 3.592, 7.02], [-7.641, 7.253, 7.042], [0.011, 0.002, 7.037], [-6.37, 8.164, 7.034], [1.27, 4.499, 7.039], [-8.932, 8.14, 7.043], [-2.55, 6.287, 8.267], [-1.308, 5.384, 8.286], [-5.096, 6.33, 8.278], [-3.845, 5.432, 8.283], [-6.367, 5.446, 8.312], [-0.027, 2.684, 8.303], [-2.591, 2.654, 8.322], [-7.655, 9.956, 8.324], [-1.297, 1.774, 8.324], [-7.628, 6.365, 8.33], [-6.345, 9.091, 8.341], [1.285, 1.822, 8.341], [-5.054, 7.292, 9.471], [-5.101, 3.616, 9.468], [-2.636, 3.679, 9.458], [-6.339, 4.472, 9.5], [-1.356, 4.442, 9.575], [-0.075, 3.618, 9.555], [-7.585, 7.367, 9.559], [0.007, 0.093, 9.556], [-3.85, 4.536, 9.534], [-6.31, 8.177, 9.574], [-8.926, 8.167, 9.644], [1.221, 4.464, 9.652], [-2.34, 5.345, 11.219], [1.255, 2.79, 11.259], [-1.489, 2.346, 11.249], [-5.327, 4.834, 11.256], [-8.826, 6.904, 11.376], [-6.084, 7.528, 11.496], [-3.567, 3.369, 12.689], [-0.421, 4.301, 12.747], [-3.946, 6.662, 12.797], [-7.178, 5.603, 12.916], [-0.15, 1.026, 12.88], [-7.601, 8.72, 12.976], [-2.364, 5.192, 13.978], [-5.156, 4.79, 14.022], [-1.742, 2.447, 14.047], [1.045, 2.882, 14.131], [-8.803, 6.905, 14.203], [-5.863, 7.48, 14.195], [-7.514, 8.775, 15.674], [-7.03, 5.757, 15.654], [-0.592, 4.152, 15.6], [-0.228, 1.052, 15.639], [-3.964, 6.495, 15.603], [-3.594, 3.449, 15.557], [-5.742, 7.596, 17.386], [-5.231, 4.687, 17.368], [1.043, 2.852, 17.383], [-8.795, 6.949, 17.377], [-2.332, 5.247, 17.354], [-1.873, 2.347, 17.357], [-7.596, 8.645, 18.859], [-7.034, 5.808, 18.867], [-0.497, 4.262, 18.883], [-0.222, 1.025, 18.866], [-3.894, 6.626, 18.883], [-3.691, 3.321, 18.904], [-5.753, 7.631, 20.137], [-5.163, 4.864, 20.138], [1.055, 2.826, 20.133], [-8.917, 6.784, 20.131], [-2.432, 5.111, 20.134], [-1.735, 2.476, 20.134], [-7.612, 8.63, 21.554], [-7.036, 5.835, 21.576], [-0.523, 4.225, 21.563], [-0.226, 1.01, 21.577], [-3.915, 6.603, 21.565], [-3.644, 3.391, 21.574], [-5.745, 7.663, 23.02], [-5.135, 4.898, 23.029], [1.05, 2.816, 23.021], [-8.967, 6.713, 23.032], [-2.439, 5.106, 23.037], [-1.722, 2.512, 23.035], [-7.694, 8.521, 24.251], [-7.018, 5.864, 24.263], [-0.447, 4.316, 24.252], [-0.231, 1.006, 24.263], [-3.859, 6.705, 24.256], [-3.716, 3.3, 24.251], [-5.753, 7.667, 25.704], [-5.196, 4.798, 25.718], [1.038, 2.809, 25.71], [-8.897, 6.823, 25.73], [-2.365, 5.199, 25.713], [-1.808, 2.409, 25.726], [-7.653, 8.582, 27.152], [-7.002, 5.881, 27.142], [-0.478, 4.266, 27.157], [-0.242, 1.001, 27.156], [-3.897, 6.666, 27.139], [-3.708, 3.316, 27.153], [-5.724, 7.687, 28.404], [-5.194, 4.814, 28.401], [1.035, 2.804, 28.424], [-8.883, 6.818, 28.418], [-2.42, 5.157, 28.391], [-1.801, 2.432, 28.416], [-7.513, 8.738, 29.911], [-6.994, 5.845, 29.907], [-0.622, 4.138, 29.915], [-0.243, 1.002, 29.896], [-3.996, 6.515, 29.926], [-3.628, 3.475, 29.933], [-5.706, 7.67, 31.676], [-5.298, 4.68, 31.716], [1.022, 2.801, 31.614], [-8.779, 6.927, 31.631], [-2.328, 5.333, 31.695], [-1.903, 2.303, 31.652]]}}, {"contact_face": "(001)", "contact_strains_percent": [0.2, -5.5], "area_angstrom2": 55.4, "formula": "B81Cu60N84Ti48", "electron_barrier_eV": 3.38, "hole_barrier_eV": 2.4, "interface_energy_J_per_m2": 2.23, "rough_electron_barriers_at_the_semiconductors_upper_and_lower_faces_from_the_field_in_its_middle_eV": [3.25, 3.51], "k_mesh": [4, 4, 1], "largest_force_eV_per_angstrom": 0.331, "relaxation_settled": true, "thickest_mixed_layer_angstrom": 0.0, "contact_atoms": 108, "contact_atoms_over_3.6_angstrom_from_the_semiconductors": 85, "structure_from_the_learned_potential": {"lattice_angstrom": [[5.11, 3.613, 0.0], [-5.11, 7.227, 0.0], [-0.324, 0.63, 44.586]], "species": ["Cu", "Cu", "Cu", "Cu", "Cu", "Cu", "Cu", "Cu", "Cu", "Cu", "Cu", "Cu", "Ti", "Ti", "Ti", "Ti", "Ti", "Ti", "N", "N", "N", "N", "N", "B", "N", "B", "B", "B", "B", "B", "N", "B", "N", "B", "N", "N", "N", "B", "B", "N", "B", "B", "N", "N", "B", "N", "B", "B", "N", "N", "N", "B", "B", "B", "N", "B", "B", "N", "N", "B", "B", "N", "N", "N", "N", "N", "N", "N", "N", "N", "B", "B", "B", "B", "B", "B", "N", "N", "N", "N", "N", "N", "B", "B", "B", "B", "B", "B", "N", "N", "N", "N", "N", "N", "B", "B", "B", "B", "B", "B", "N", "N", "N", "N", "N", "N", "B", "B", "B", "B", "B", "B", "N", "N", "N", "N", "N", "N", "B", "B", "B", "B", "B", "B", "N", "N", "N", "N", "N", "N", "B", "B", "B", "B", "B", "B", "N", "B", "N", "B", "N", "N", "N", "N", "B", "B", "B", "B", "N", "B", "B", "N", "B", "N", "B", "B", "N", "N", "N", "B", "B", "B", "N", "B", "N", "N", "N", "N", "N", "B", "B", "B", "B", "B", "N", "B", "B", "N", "B", "N", "N", "N", "N", "Ti", "Ti", "Ti", "Ti", "Ti", "Ti", "Cu", "Cu", "Cu", "Cu", "Cu", "Cu", "Cu", "Cu", "Cu", "Cu", "Cu", "Cu", "Ti", "Ti", "Ti", "Ti", "Ti", "Ti", "Ti", "Ti", "Ti", "Ti", "Ti", "Ti", "Cu", "Cu", "Cu", "Cu", "Cu", "Cu", "Cu", "Cu", "Cu", "Cu", "Cu", "Cu", "Ti", "Ti", "Ti", "Ti", "Ti", "Ti", "Cu", "Cu", "Cu", "Cu", "Cu", "Cu", "Cu", "Cu", "Cu", "Cu", "Cu", "Cu", "Ti", "Ti", "Ti", "Ti", "Ti", "Ti", "Cu", "Cu", "Cu", "Cu", "Cu", "Cu", "Cu", "Cu", "Cu", "Cu", "Cu", "Cu", "Ti", "Ti", "Ti", "Ti", "Ti", "Ti", "Ti", "Ti", "Ti", "Ti", "Ti", "Ti"], "cartesian_positions_angstrom": [[2.842, 3.506, -12.943], [-1.206, 4.142, -12.741], [-0.499, 8.412, -12.683], [0.304, 1.814, -12.641], [0.987, 6.057, -12.642], [-3.372, 6.868, -12.284], [1.83, 8.221, -11.546], [3.136, 5.497, -11.528], [4.567, 3.338, -11.353], [1.041, 3.834, -11.379], [-1.153, 6.403, -11.318], [-2.555, 8.921, -11.249], [-1.272, 4.071, -10.154], [-0.162, 8.522, -10.012], [0.056, 1.654, -9.936], [1.329, 6.127, -9.933], [-2.624, 6.925, -9.038], [2.562, 3.407, -9.01], [1.195, 4.65, -8.353], [3.932, 4.579, -8.323], [1.219, 0.97, -8.323], [-1.21, 8.163, -8.318], [1.264, 8.087, -8.308], [0.013, 3.684, -8.258], [-1.304, 4.523, -8.25], [-2.555, 3.658, -8.231], [0.013, 0.089, -8.163], [0.002, 7.309, -8.127], [-1.264, 1.833, -7.036], [1.283, 5.419, -7.027], [2.557, 2.672, -7.024], [-1.298, 9.021, -7.02], [0.016, 2.736, -7.006], [1.291, 1.819, -7.01], [2.556, 6.312, -7.013], [0.009, 9.918, -7.01], [-2.563, 6.268, -7.008], [-3.82, 5.41, -6.982], [-1.292, 5.42, -6.982], [-0.012, 6.312, -6.995], [2.555, 3.612, -5.774], [-2.561, 7.218, -5.767], [1.282, 4.518, -5.755], [3.839, 4.516, -5.763], [0.013, 3.625, -5.733], [1.27, 0.897, -5.743], [0.004, 0.006, -5.72], [-2.555, 3.604, -5.724], [-1.277, 8.116, -5.74], [1.272, 8.119, -5.724], [-1.277, 4.498, -5.729], [-0.004, 7.226, -5.716], [1.293, 1.809, -4.468], [-1.273, 1.801, -4.472], [-2.562, 6.319, -4.474], [1.28, 5.41, -4.471], [-1.283, 9.028, -4.469], [2.565, 2.714, -4.476], [0.008, 2.703, -4.476], [-1.285, 5.413, -4.464], [-3.831, 5.417, -4.455], [-0.001, 9.924, -4.467], [2.554, 6.31, -4.466], [-0.004, 6.313, -4.466], [1.278, 8.13, -3.194], [1.278, 0.903, -3.194], [3.832, 4.517, -3.194], [-1.278, 4.517, -3.194], [-1.278, 8.13, -3.194], [1.278, 4.517, -3.194], [-2.555, 7.227, -3.194], [2.555, 3.613, -3.194], [0.0, 3.613, -3.194], [0.0, 7.227, -3.194], [-5.11, 7.227, -3.194], [-2.555, 3.613, -3.194], [-2.555, 6.323, -1.916], [2.555, 2.71, -1.916], [0.0, 2.71, -1.916], [0.0, 6.323, -1.916], [0.0, 9.936, -1.916], [2.555, 6.323, -1.916], [-1.278, 9.033, -1.916], [-1.278, 1.807, -1.916], [1.278, 5.42, -1.916], [-3.832, 5.42, -1.916], [1.278, 1.807, -1.916], [-1.278, 5.42, -1.916], [-1.278, 8.13, -0.639], [3.832, 4.517, -0.639], [1.278, 4.517, -0.639], [1.278, 8.13, -0.639], [1.278, 0.903, -0.639], [-1.278, 4.517, -0.639], [-5.11, 7.227, -0.639], [0.0, 3.613, -0.639], [-2.555, 3.613, -0.639], [-2.555, 7.227, -0.639], [2.555, 3.613, -0.639], [0.0, 7.227, -0.639], [0.0, 9.936, 0.639], [0.0, 2.71, 0.639], [2.555, 6.323, 0.639], [-2.555, 6.323, 0.639], [2.555, 2.71, 0.639], [0.0, 6.323, 0.639], [1.278, 1.807, 0.639], [1.278, 5.42, 0.639], [-1.278, 5.42, 0.639], [-1.278, 9.033, 0.639], [-1.278, 1.807, 0.639], [-3.832, 5.42, 0.639], [1.278, 0.903, 1.916], [1.278, 4.517, 1.916], [-1.278, 4.517, 1.916], [-1.278, 8.13, 1.916], [3.832, 4.517, 1.916], [1.278, 8.13, 1.916], [2.555, 3.613, 1.916], [-2.555, 3.613, 1.916], [0.0, 7.227, 1.916], [-5.11, 7.227, 1.916], [0.0, 3.613, 1.916], [-2.555, 7.227, 1.916], [2.555, 2.71, 3.194], [2.555, 6.323, 3.194], [0.0, 6.323, 3.194], [0.0, 9.936, 3.194], [0.0, 2.71, 3.194], [-2.555, 6.323, 3.194], [-1.278, 1.807, 3.194], [-1.278, 5.42, 3.194], [-3.832, 5.42, 3.194], [1.278, 1.807, 3.194], [1.278, 5.42, 3.194], [-1.278, 9.033, 3.194], [-1.276, 4.507, 4.462], [-2.559, 3.612, 4.457], [1.283, 8.136, 4.475], [0.005, 3.604, 4.467], [3.838, 4.512, 4.472], [-1.272, 8.131, 4.48], [1.281, 4.503, 4.466], [1.282, 0.895, 4.47], [0.01, 7.232, 4.463], [2.564, 3.607, 4.467], [0.005, -0.009, 4.481], [-2.55, 7.225, 4.473], [2.566, 6.315, 5.719], [-1.276, 5.424, 5.714], [-1.27, 1.809, 5.727], [0.012, 2.703, 5.745], [1.291, 5.413, 5.728], [0.002, 6.307, 5.733], [1.29, 1.799, 5.736], [-1.268, 9.038, 5.752], [2.562, 2.708, 5.753], [-2.55, 6.324, 5.757], [0.001, 9.932, 5.769], [-3.831, 5.422, 5.776], [-2.564, 3.627, 6.977], [0.018, 7.235, 6.983], [-1.265, 4.496, 6.998], [0.016, 3.61, 7.006], [1.276, 8.089, 7.014], [3.834, 4.519, 7.011], [1.292, 4.502, 7.025], [1.276, 0.881, 7.02], [-1.256, 8.127, 7.037], [0.005, -0.0, 7.042], [2.563, 3.617, 7.041], [-2.544, 7.228, 7.052], [-1.244, 5.509, 8.119], [-1.262, 1.901, 8.198], [2.565, 6.35, 8.222], [1.238, 1.853, 8.227], [1.328, 5.49, 8.247], [2.536, 2.648, 8.284], [-1.276, 9.075, 8.289], [-0.0, 2.745, 8.299], [0.015, 6.275, 8.321], [-2.439, 6.342, 8.327], [-0.088, 10.039, 8.365], [1.226, 8.783, 9.052], [-0.137, 0.624, 9.928], [-1.33, 6.922, 9.99], [0.243, 4.465, 9.993], [2.815, 6.061, 10.156], [2.376, 2.09, 10.184], [-2.023, 4.79, 11.338], [-0.502, 9.049, 11.433], [0.858, 6.851, 11.466], [-3.497, 7.005, 11.48], [0.118, 2.502, 11.617], [2.341, 4.126, 11.614], [0.208, 4.714, 12.68], [4.586, 3.967, 12.722], [-1.328, 6.928, 12.726], [2.98, 6.322, 12.824], [2.248, 1.943, 12.808], [1.319, 8.705, 12.983], [-1.709, 4.833, 14.33], [0.009, 2.438, 14.275], [-3.453, 7.221, 14.313], [0.818, 6.612, 14.321], [2.479, 4.198, 14.266], [-0.856, 9.03, 14.3], [0.4, 4.517, 16.074], [2.107, 2.107, 16.047], [-1.306, 6.935, 16.078], [2.966, 6.312, 16.045], [4.64, 3.927, 16.037], [1.252, 8.732, 16.061], [-1.736, 4.812, 17.54], [-0.016, 2.407, 17.545], [-3.454, 7.234, 17.538], [0.839, 6.629, 17.545], [2.524, 4.214, 17.547], [-0.871, 9.052, 17.54], [0.394, 4.522, 18.826], [2.109, 2.107, 18.824], [-1.308, 6.932, 18.817], [2.963, 6.321, 18.825], [4.65, 3.924, 18.828], [1.251, 8.74, 18.828], [-1.732, 4.824, 20.257], [-0.024, 2.414, 20.261], [-3.436, 7.233, 20.259], [0.824, 6.63, 20.257], [2.524, 4.22, 20.262], [-0.879, 9.038, 20.26], [0.396, 4.522, 21.706], [2.106, 2.112, 21.71], [-1.305, 6.931, 21.706], [2.956, 6.329, 21.706], [4.654, 3.919, 21.707], [1.251, 8.736, 21.707], [-1.729, 4.822, 22.976], [-0.026, 2.414, 22.978], [-3.437, 7.232, 22.978], [0.826, 6.627, 22.977], [2.525, 4.224, 22.978], [-0.876, 9.038, 22.98], [0.395, 4.52, 24.43], [2.1, 2.116, 24.43], [-1.308, 6.93, 24.424], [2.954, 6.333, 24.432], [4.652, 3.924, 24.427], [1.254, 8.736, 24.427], [-1.72, 4.821, 25.867], [-0.031, 2.419, 25.873], [-3.44, 7.233, 25.853], [0.82, 6.622, 25.852], [2.521, 4.231, 25.855], [-0.873, 9.035, 25.852], [0.414, 4.536, 27.164], [2.119, 2.125, 27.138], [-1.297, 6.936, 27.131], [2.93, 6.331, 27.157], [4.637, 3.909, 27.133], [1.25, 8.718, 27.129], [-1.729, 4.832, 28.633], [-0.029, 2.408, 28.61], [-3.44, 7.222, 28.565], [0.802, 6.655, 28.655], [2.544, 4.208, 28.646], [-0.873, 9.029, 28.647], [0.422, 4.534, 30.336], [2.071, 2.037, 30.379], [-1.408, 6.932, 30.436], [2.945, 6.344, 30.38], [4.718, 3.931, 30.4], [1.281, 8.78, 30.41]]}, "structure_relaxed_in_r2scan": {"lattice_angstrom": [[5.11, 3.613, 0.0], [-5.11, 7.227, 0.0], [-0.302, 0.648, 44.55]], "species": ["Cu", "Cu", "Cu", "Cu", "Cu", "Cu", "Cu", "Cu", "Cu", "Cu", "Cu", "Cu", "Ti", "Ti", "Ti", "Ti", "Ti", "Ti", "N", "N", "N", "N", "N", "B", "N", "B", "B", "B", "B", "B", "N", "B", "N", "B", "N", "N", "N", "B", "B", "N", "B", "B", "N", "N", "B", "N", "B", "B", "N", "N", "N", "B", "B", "B", "N", "B", "B", "N", "N", "B", "B", "N", "N", "N", "N", "N", "N", "N", "N", "N", "B", "B", "B", "B", "B", "B", "N", "N", "N", "N", "N", "N", "B", "B", "B", "B", "B", "B", "N", "N", "N", "N", "N", "N", "B", "B", "B", "B", "B", "B", "N", "N", "N", "N", "N", "N", "B", "B", "B", "B", "B", "B", "N", "N", "N", "N", "N", "N", "B", "B", "B", "B", "B", "B", "N", "N", "N", "N", "N", "N", "B", "B", "B", "B", "B", "B", "N", "B", "N", "B", "N", "N", "N", "N", "B", "B", "B", "B", "N", "B", "B", "N", "B", "N", "B", "B", "N", "N", "N", "B", "B", "B", "N", "B", "N", "N", "N", "N", "N", "B", "B", "B", "B", "B", "N", "B", "B", "N", "B", "N", "N", "N", "N", "Ti", "Ti", "Ti", "Ti", "Ti", "Ti", "Cu", "Cu", "Cu", "Cu", "Cu", "Cu", "Cu", "Cu", "Cu", "Cu", "Cu", "Cu", "Ti", "Ti", "Ti", "Ti", "Ti", "Ti", "Ti", "Ti", "Ti", "Ti", "Ti", "Ti", "Cu", "Cu", "Cu", "Cu", "Cu", "Cu", "Cu", "Cu", "Cu", "Cu", "Cu", "Cu", "Ti", "Ti", "Ti", "Ti", "Ti", "Ti", "Cu", "Cu", "Cu", "Cu", "Cu", "Cu", "Cu", "Cu", "Cu", "Cu", "Cu", "Cu", "Ti", "Ti", "Ti", "Ti", "Ti", "Ti", "Cu", "Cu", "Cu", "Cu", "Cu", "Cu", "Cu", "Cu", "Cu", "Cu", "Cu", "Cu", "Ti", "Ti", "Ti", "Ti", "Ti", "Ti", "Ti", "Ti", "Ti", "Ti", "Ti", "Ti"], "cartesian_positions_angstrom": [[2.794, 3.529, -12.95], [-1.216, 4.153, -12.728], [-0.497, 8.428, -12.685], [0.295, 1.779, -12.63], [0.959, 5.949, -12.642], [-3.446, 6.763, -12.122], [1.791, 8.032, -11.582], [3.143, 5.552, -11.532], [4.455, 3.372, -11.353], [1.057, 3.774, -11.342], [-1.14, 6.45, -11.306], [-2.55, 8.874, -11.275], [-1.236, 4.117, -10.197], [-0.158, 8.584, -10.061], [0.106, 1.636, -9.968], [1.322, 6.077, -9.913], [-2.609, 6.944, -9.026], [2.609, 3.384, -8.983], [1.205, 4.672, -8.351], [3.953, 4.571, -8.313], [1.215, 0.992, -8.33], [-1.212, 8.196, -8.332], [1.24, 8.052, -8.338], [0.026, 3.707, -8.285], [-1.326, 4.536, -8.283], [-2.563, 3.673, -8.231], [0.019, 0.056, -8.212], [-0.03, 7.329, -8.114], [-1.255, 1.827, -7.056], [1.289, 5.435, -7.04], [2.554, 2.682, -7.016], [-1.3, 9.04, -7.032], [0.012, 2.751, -7.03], [1.284, 1.83, -7.033], [2.568, 6.324, -7.026], [0.004, 9.927, -7.02], [-2.572, 6.276, -7.012], [-3.836, 5.435, -6.991], [-1.308, 5.432, -7.012], [-0.029, 6.318, -7.004], [2.558, 3.621, -5.777], [-2.572, 7.225, -5.772], [1.282, 4.532, -5.752], [3.844, 4.523, -5.76], [0.006, 3.628, -5.748], [1.267, 0.904, -5.755], [0.003, 0.007, -5.738], [-2.543, 3.608, -5.73], [-1.286, 8.123, -5.75], [1.276, 8.117, -5.741], [-1.277, 4.519, -5.74], [-0.014, 7.227, -5.713], [1.278, 1.803, -4.477], [-1.272, 1.806, -4.475], [-2.563, 6.322, -4.471], [1.279, 5.424, -4.469], [-1.286, 9.031, -4.473], [2.553, 2.708, -4.472], [0.005, 2.712, -4.472], [-1.286, 5.419, -4.468], [-3.834, 5.42, -4.463], [-0.003, 9.933, -4.469], [2.559, 6.317, -4.465], [-0.006, 6.32, -4.453], [1.278, 8.13, -3.194], [1.278, 0.903, -3.194], [3.832, 4.517, -3.194], [-1.278, 4.517, -3.194], [-1.278, 8.13, -3.194], [1.278, 4.517, -3.194], [-2.555, 7.227, -3.194], [2.555, 3.613, -3.194], [0.0, 3.613, -3.194], [0.0, 7.227, -3.194], [-5.11, 7.227, -3.194], [-2.555, 3.613, -3.194], [-2.555, 6.323, -1.916], [2.555, 2.71, -1.916], [0.0, 2.71, -1.916], [0.0, 6.323, -1.916], [0.0, 9.936, -1.916], [2.555, 6.323, -1.916], [-1.278, 9.033, -1.916], [-1.278, 1.807, -1.916], [1.278, 5.42, -1.916], [-3.832, 5.42, -1.916], [1.278, 1.807, -1.916], [-1.278, 5.42, -1.916], [-1.278, 8.13, -0.639], [3.832, 4.517, -0.639], [1.278, 4.517, -0.639], [1.278, 8.13, -0.639], [1.278, 0.903, -0.639], [-1.278, 4.517, -0.639], [-5.11, 7.227, -0.639], [0.0, 3.613, -0.639], [-2.555, 3.613, -0.639], [-2.555, 7.227, -0.639], [2.555, 3.613, -0.639], [0.0, 7.227, -0.639], [0.0, 9.936, 0.639], [0.0, 2.71, 0.639], [2.555, 6.323, 0.639], [-2.555, 6.323, 0.639], [2.555, 2.71, 0.639], [0.0, 6.323, 0.639], [1.278, 1.807, 0.639], [1.278, 5.42, 0.639], [-1.278, 5.42, 0.639], [-1.278, 9.033, 0.639], [-1.278, 1.807, 0.639], [-3.832, 5.42, 0.639], [1.278, 0.903, 1.916], [1.278, 4.517, 1.916], [-1.278, 4.517, 1.916], [-1.278, 8.13, 1.916], [3.832, 4.517, 1.916], [1.278, 8.13, 1.916], [2.555, 3.613, 1.916], [-2.555, 3.613, 1.916], [0.0, 7.227, 1.916], [-5.11, 7.227, 1.916], [0.0, 3.613, 1.916], [-2.555, 7.227, 1.916], [2.555, 2.71, 3.194], [2.555, 6.323, 3.194], [0.0, 6.323, 3.194], [0.0, 9.936, 3.194], [0.0, 2.71, 3.194], [-2.555, 6.323, 3.194], [-1.278, 1.807, 3.194], [-1.278, 5.42, 3.194], [-3.832, 5.42, 3.194], [1.278, 1.807, 3.194], [1.278, 5.42, 3.194], [-1.278, 9.033, 3.194], [-1.279, 4.516, 4.466], [-2.561, 3.615, 4.463], [1.274, 8.131, 4.471], [0.001, 3.612, 4.461], [3.825, 4.518, 4.468], [-1.283, 8.134, 4.474], [1.274, 4.515, 4.475], [1.28, 0.907, 4.469], [-0.005, 7.237, 4.466], [2.552, 3.611, 4.475], [0.0, 0.008, 4.476], [-2.56, 7.231, 4.476], [2.547, 6.322, 5.729], [-1.292, 5.438, 5.718], [-1.287, 1.809, 5.734], [0.003, 2.708, 5.738], [1.269, 5.426, 5.736], [-0.014, 6.327, 5.745], [1.285, 1.803, 5.745], [-1.274, 9.04, 5.756], [2.556, 2.712, 5.763], [-2.563, 6.337, 5.766], [-0.004, 9.942, 5.756], [-3.842, 5.425, 5.779], [-2.58, 3.635, 6.996], [-0.002, 7.246, 7.007], [-1.285, 4.505, 6.998], [-0.001, 3.627, 7.005], [1.26, 8.088, 7.017], [3.82, 4.526, 7.029], [1.279, 4.516, 7.028], [1.263, 0.904, 7.045], [-1.262, 8.141, 7.043], [-0.0, 0.008, 7.046], [2.549, 3.622, 7.064], [-2.553, 7.252, 7.068], [-1.276, 5.514, 8.11], [-1.282, 1.911, 8.2], [2.538, 6.352, 8.249], [1.23, 1.868, 8.254], [1.309, 5.496, 8.244], [2.526, 2.667, 8.317], [-1.253, 9.098, 8.312], [-0.021, 2.75, 8.299], [-0.006, 6.237, 8.344], [-2.444, 6.363, 8.322], [-0.079, 10.064, 8.349], [1.249, 8.785, 9.044], [-0.138, 0.584, 9.918], [-1.333, 6.903, 10.019], [0.236, 4.405, 9.957], [2.868, 6.139, 10.188], [2.372, 2.14, 10.232], [-2.026, 4.826, 11.344], [-0.478, 9.001, 11.382], [0.85, 6.765, 11.499], [-3.495, 7.037, 11.503], [0.144, 2.445, 11.615], [2.303, 4.212, 11.614], [0.176, 4.655, 12.683], [4.549, 3.935, 12.68], [-1.329, 6.955, 12.736], [3.008, 6.354, 12.819], [2.266, 1.993, 12.8], [1.301, 8.687, 12.951], [-1.719, 4.853, 14.33], [-0.002, 2.425, 14.282], [-3.463, 7.232, 14.303], [0.807, 6.602, 14.316], [2.499, 4.221, 14.282], [-0.858, 9.035, 14.297], [0.394, 4.519, 16.071], [2.109, 2.11, 16.047], [-1.314, 6.941, 16.058], [2.964, 6.326, 16.037], [4.64, 3.927, 16.043], [1.247, 8.735, 16.056], [-1.739, 4.824, 17.545], [-0.022, 2.406, 17.549], [-3.45, 7.234, 17.547], [0.829, 6.628, 17.547], [2.522, 4.223, 17.55], [-0.874, 9.046, 17.548], [0.391, 4.519, 18.824], [2.105, 2.113, 18.821], [-1.31, 6.932, 18.816], [2.958, 6.33, 18.817], [4.648, 3.918, 18.826], [1.249, 8.738, 18.826], [-1.734, 4.823, 20.248], [-0.028, 2.412, 20.244], [-3.437, 7.231, 20.246], [0.822, 6.628, 20.243], [2.524, 4.223, 20.246], [-0.881, 9.036, 20.249], [0.394, 4.518, 21.709], [2.1, 2.112, 21.711], [-1.306, 6.93, 21.709], [2.953, 6.329, 21.71], [4.652, 3.918, 21.707], [1.247, 8.733, 21.711], [-1.733, 4.822, 22.955], [-0.03, 2.412, 22.953], [-3.438, 7.228, 22.954], [0.824, 6.622, 22.954], [2.522, 4.224, 22.955], [-0.88, 9.038, 22.956], [0.392, 4.515, 24.424], [2.097, 2.114, 24.417], [-1.306, 6.928, 24.412], [2.953, 6.328, 24.424], [4.65, 3.923, 24.412], [1.25, 8.728, 24.418], [-1.725, 4.822, 25.854], [-0.033, 2.414, 25.856], [-3.442, 7.226, 25.828], [0.821, 6.611, 25.84], [2.519, 4.229, 25.839], [-0.878, 9.04, 25.834], [0.414, 4.522, 27.141], [2.116, 2.122, 27.105], [-1.298, 6.945, 27.1], [2.933, 6.323, 27.136], [4.634, 3.909, 27.104], [1.239, 8.713, 27.102], [-1.733, 4.834, 28.6], [-0.025, 2.397, 28.601], [-3.443, 7.222, 28.534], [0.793, 6.649, 28.633], [2.546, 4.199, 28.636], [-0.876, 9.039, 28.638], [0.401, 4.503, 30.306], [2.075, 2.011, 30.38], [-1.399, 6.946, 30.399], [2.947, 6.357, 30.339], [4.731, 3.935, 30.379], [1.274, 8.774, 30.37]]}}], "notes_on_the_results": {"notes": ["the relaxation of cell 1 stopped before it had settled, so those values aren't a fully relaxed interface's", "the search could add or remove atoms at the chemical potentials given, as if from a reservoir, and the interface energy includes what that gained; had the two crystals been their only source, with pure elements left over, the same cells would give 2.82 J/m², or less if those elements reacted in turn"]}, "run_times": ["structure search with the learned potential PET-MAD, 2 runs (273 to 288 atoms): 1,065 to 1,552 s each on 16 vCPUs (AMD EPYC, Intel Xeon).", "r²SCAN relaxation in our DFT code, 2 runs (273 to 288 atoms): 1,003 to 4,338 s each on 16 vCPUs (Intel Xeon).", "r²SCAN single point in our DFT code (288 atoms): 6,532 s on 16 vCPUs (Intel Xeon).", "r²SCAN single point in our DFT code (273 atoms): 395 s on 60 vCPUs (Intel Xeon)."]}